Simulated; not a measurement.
{"formula": "Cs2YPuS4", "space_group": "P2/m", "property": "orbital make-up of the electronic states", "method": {"name": "r²SCAN+rVV10, with Löwdin's projections of the states", "program": "our DFT code", "known_error": "In our tests on 61 crystals, our DFT code and VASP agreed within 0.05 eV on a centre and 1 point on a share nine times in ten, but another choice of orbitals often changes a share by 10 to 60% of itself, and typically moves a centre by 0.1 eV, or by 0.3 for an early metal's d and 0.7 for a metal's p."}, "notes": ["Our DFT code projects the states on free atoms' orbitals, made orthogonal by Löwdin's method, and our own script averages over energy, so counts and shares are approximate.", "A shell's centre is the mean energy of the middle 80% of its filled states, over all its element's atoms, and its marks are the means around their 10% and 90% points. Its count includes its share of the bonds, so a formally empty shell has one too.", "Energies are from the valence-band top, and states are counted down to −12 eV, or −17 for Cs 5p, Y 4d, Pu 6d and S 3p. A shell may have gaps between its marks, so its centre is a mean and needn't be a level. Weight in a distant band can pull a mark far out, and the centre too.", "In reality the 5f states of Pu are much changed by spin–orbit coupling and by correlation, which are left out, so their figures are only a rough guide.", "The shares of the highest filled and the lowest empty state are means over any states that are degenerate with them. Those within 0.3 eV can differ, since a flatter band nearby can outweigh that state.", "The rest of the states lies in shells that aren't named, such as most elements' outer s, or in no orbital, as between the atoms. Most metals' empty p shells aren't projected on, so their neighbours' counts and shares take in part of that weight.", "The empty d shell of Cs isn't projected on, so the other atoms' shares take in part of that weight.", "The d shells of Y and Pu are wide enough to take in part of the neighbours' states, so their weight in the filled states can be too high.", "These states are calculated without spin–orbit coupling, which would split Cs 5p.", "The remaining notes are on the crystal's structure and ground state.", "A partly filled 5f shell has several states in r²SCAN, and a calculation can end in one that is up to 0.1 eV per atom above the lowest, with another gap and another ranking of the magnetic orders.", "r²SCAN puts the filled 5f levels of plutonium too high and the empty ones too low, so the real gap may be much wider than r²SCAN's.", "r²SCAN+rVV10 can choose the wrong magnetic order, or give one to a crystal that really has none."], "caution": "The crystal's structure or ground state is in some doubt; see the notes after the results.", "values": {"filled_shells": {"Cs 5p": {"electrons_per_atom": 5.9, "centre_eV": -9.42, "lower_mark_eV": -10.0, "upper_mark_eV": -9.1}, "Y 4d": {"electrons_per_atom": 1.7, "centre_eV": null, "lower_mark_eV": null, "upper_mark_eV": -2.4}, "Pu 6d": {"electrons_per_atom": 2.0, "centre_eV": null, "lower_mark_eV": null, "upper_mark_eV": -2.5}, "Pu 5f": {"electrons_per_atom": 5.3, "centre_eV": -0.7, "lower_mark_eV": -2.2, "upper_mark_eV": -0.2}, "S 3p": {"electrons_per_atom": 4.9, "centre_eV": -2.82, "lower_mark_eV": -3.9, "upper_mark_eV": -2.0}}, "shares_within_0.3_eV_of_the_valence_band_top_percent": {"Pu 5f": 92, "S 3p": 5, "Pu 6d": 1, "Y 4d": 1, "the rest": 1}, "shares_within_0.3_eV_of_the_conduction_band_bottom_percent": {"Pu 5f": 88, "S 3p": 4, "Y 4d": 3, "Pu 6d": 1, "the rest": 3}, "shares_of_the_highest_filled_state_percent": {"Pu 5f": 63, "S 3p": 36, "the rest": 1}, "shares_of_the_lowest_empty_state_percent": {"Pu 5f": 96, "S 3p": 1, "the rest": 3}, "other_spins_edge_below_the_valence_band_top_eV": 1.65, "other_spins_edge_above_the_conduction_band_bottom_eV": 0.41, "top_and_bottom_have_opposite_spins": false}, "structure": {"cell": {"a": 7.117, "b": 4.131, "c": 8.35, "beta": 106.52}, "sites": [["Cs", "1a", 0, 0, 0], ["Cs", "1e", 0.5, 0.5, 0], ["Y", "1f", 0, 0.5, 0.5], ["Pu", "1g", 0.5, 0, 0.5], ["S", "2m", 0.2233, 0, 0.6833], ["S", "2n", 0.2676, 0.5, 0.3161]], "relaxed_in": "r²SCAN+rVV10", "starting_structure": "a calculated one from the Alexandria database"}, "ground_state": {"method": "r²SCAN+rVV10", "program": "our DFT code", "energy_above_hull_meV_per_atom": 3, "magnetic_order": "ferromagnetic", "kind_of_order_is_decided_in_this_method": false}, "notes_on_the_results": {"notes": ["Part of Y 4d lies far down, among the s bands, which pull its lower mark down to −12.3 eV, and can pull its centre too, which comes out at −4.03 eV, so neither is given as a value.", "Part of Pu 6d lies far down, among the s bands, which pull its lower mark down to −12.7 eV, and can pull its centre too, which comes out at −5.13 eV, so neither is given as a value.", "The highest energy at which Cs 5p holds most of the states is −8.98 eV, and the next band begins 4.45 eV above that.", "The remaining notes are on the crystal's structure and ground state.", "The ground state's moments on plutonium are the spins alone, without the orbital moments that spin–orbit coupling brings. The real moments on plutonium, and their order, may be quite different, or they may vanish.", "The magnetic order is undecided, since the lowest states are too close to rank with confidence."]}, "run_times": {"this_property": ["Our DFT code, r²SCAN+rVV10 single point with density of states (8 atoms, 140 k-points, 784-point k-mesh for the density of states, spin-polarised): 1.9 min on 16 vCPUs (Intel Xeon)."]}}